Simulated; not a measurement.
{"formula": "PbPtF6", "space_group": "R-3m", "property": "lattice thermal conductivity", "of": {"temperature_K": 300}, "method": {"name": "harmonic phonons by finite displacements in r²SCAN", "program": "Our DFT code for the forces and phonopy 4.13 for the interpolation, with our own scripts for the force constants and sums", "known_error": "In our tests of r²SCAN, 11 of 136 crystals with a measured structure had an imaginary mode, and in 7 crystals whose lowest mode was at 20i to 73i cm⁻¹, VASP's lay within 9 cm⁻¹ of it."}, "notes": ["The vibrations are calculated without spin–orbit coupling, which can shift them with such heavy atoms.", "The remaining notes are on the crystal's structure and ground state.", "A real form can lie above another if it is made at high pressure or temperature. DFT can also misrank two forms, as r²SCAN puts rutile above anatase, and hcp Co above bcc.", "In our tests on compounds of Rh, Ir, Pd, Pt or Au with oxygen or a halogen, the gap in r²SCAN was typically 30 to 50% narrower than HSE06's, which may itself be too wide.", "With spin–orbit coupling a gap in r²SCAN is usually too narrow, so it needn't be nearer the real one than the gap without."], "caution": "Some of these results are doubtful; see the notes after them.", "structure": {"cell": {"a": 7.294, "c": 7.094}, "sites": [["Pb", "3a", 0, 0, 0], ["Pt", "3b", 0, 0, 0.5], ["F", "18h", 0.1184, 0.8816, 0.6743]], "relaxed_in": "r²SCAN", "starting_structure": "a calculated one from the Materials Project"}, "values": {"conductivity_W_per_m_K": null}, "ground_state": {"method": "r²SCAN", "program": "our DFT code", "energy_above_hull_meV_per_atom": 9, "magnetic_order": "none"}, "notes_on_the_results": {"notes": ["No conductivity was calculated, since the Boltzmann equation needs every phonon to be real.", "There are imaginary modes at 2 of the 6 wavevectors that were calculated. The lowest calculated mode is 65i cm⁻¹ at Γ. It has 100% of its kinetic energy on F, and moves the atoms mostly perpendicular to c. F moves furthest. So the crystal would distort at 0 K, unless zero-point motion prevents it. Heat can make such a structure stable, which harmonic phonons can't show.", "The remaining notes are on the crystal's structure and ground state.", "The crystal lies 9 meV per atom above another structure of this formula, one from our own calculations in space group R-3."]}, "run_times": {"this_property": ["Our DFT code, r²SCAN single point (8 atoms, 432 k-points): 12 s on 4 vCPUs (AMD EPYC).", "Our DFT code, r²SCAN single point, 38 runs: from 9 s (8 atoms, 432 k-points) to 52 s (32 atoms, 108 k-points) on 16 vCPUs, summing to 13 min.", "Our DFT code, r²SCAN DFPT permittivity and Born charges with their ground state (8 atoms, 175 k-points, further k-points of its own for the field's response): 13 s on 16 vCPUs (AMD EPYC).", "phonopy, phonon spectrum and thermal properties from given force constants (8 atoms): 2 s on 4 vCPUs (AMD EPYC).", "phonopy, phonon density of states from given force constants (8 atoms): 2 s on 4 vCPUs (AMD EPYC).", "Together these used 3.7 vCPU-hours."]}}